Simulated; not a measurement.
{"formula": "Hf2SbAs", "space_group": "R3m", "property": "plasma frequency and Fermi velocity", "method": {"name": "r²SCAN", "program": "The DFT code and BoltzTraP2 26.3.1", "known_error": "In our tests on 28 metals, its plasma frequencies missed the measured ones by 13% in the median and were mostly too high, most of all in the magnets Fe and FeSn, at 1.7 and 2.6 times the measured."}, "notes": ["BoltzTraP2 interpolated the bands from 1794 irreducible k-points. The sums over the Fermi surface are at 300 K, without spin–orbit coupling. The plasma frequency is Drude's, unscreened. All electrons are taken to have one mean free path λ, which isn't calculated. Correlations that make electrons heavier are left out."], "caution": "Some of these results are doubtful; see the notes after them.", "values": {"plasma_frequency_eV": 0.95, "rms_fermi_velocity_1e5_m_per_s": 3.58, "resistivity_times_mean_free_path_1e-16_ohm_m2": 208, "lowest_plasma_frequency_eV": 0.67, "highest_plasma_frequency_eV": 1.06, "resistivity_times_mean_free_path_along_best_axis_1e-16_ohm_m2": 169, "resistivity_times_mean_free_path_along_worst_axis_1e-16_ohm_m2": 391}, "structure": {"cell": {"a": 3.845, "c": 20.312}, "sites": [["Hf", "3a", 0, 0, 0], ["Hf", "3a", 0, 0, 0.1885], ["Sb", "3a", 0, 0, 0.4268], ["As", "3a", 0, 0, 0.5959]], "relaxed_in": "r²SCAN", "starting_structure": "a calculated one from the Alexandria database"}, "ground_state": {"method": "r²SCAN", "program": "dft", "energy_above_hull_meV_per_atom": 52, "magnetic_order": "none"}, "notes_on_the_results": {"notes": ["The plasma frequency is 1.06 eV in the ab plane and 0.67 along c, with a root mean square of 0.95. On their own k-mesh, these sums have 0.058 states per eV and atom at the Fermi level.", "The resistivity times λ is 169 × 10⁻¹⁶ Ω m² in the ab plane and 391 along c, with a harmonic mean of 208.", "In this method it has few carriers, whose number rests on a slight overlap of the bands, so these figures are only rough.", "The remaining notes are on the crystal's structure and ground state.", "The crystal lies 52 meV per atom above another structure of this formula, one built by analogy with a form of Hf₂SbP, in space group P6_3/mmc."]}, "run_times": {"this_property": ["r²SCAN single point with band energies, 5 runs (4 atoms, 500 k-points): from 8 s (bands at 98 k-points) to 37 s (bands at 320 k-points) on 4 vCPUs, summing to 1.9 min.", "r²SCAN single point with band energies, 2 runs (4 atoms, 500 k-points): 13 s (bands at 663 k-points) and 17 s (bands at 1,794 k-points) on 16 vCPUs.", "BoltzTraP2, band interpolation and Boltzmann transport, 4 runs (4 atoms, 3 bands): from 3 s (98 irreducible k-points) to 17 s (1,794 irreducible k-points) on 4 vCPUs (Intel Xeon), summing to 27 s.", "Together these used 17 vCPU-minutes."]}}